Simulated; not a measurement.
{"formula": "Ti3MnGa2C2", "space_group": "P3m1", "property": "altermagnetism and spin splitting", "method": {"name": "r²SCAN", "program": "dft", "known_error": "Its classing of a given order agreed with a second analysis for all 137 antiferromagnets in our tests, so it is as sure as the calculated order and structure."}, "notes": ["The remaining notes are on the crystal's structure and ground state.", "r²SCAN can give a metal moments that are too large, or that the real one lacks, and can choose the wrong order."], "caution": "The crystal's structure or ground state is in some doubt; see the notes after the results.", "structure": {"cell": {"a": 3.037, "c": 13.037}, "sites": [["Ti", "1a", 0, 0, 0], ["Ti", "1a", 0, 0, 0.3346], ["Ti", "1b", "1/3", "2/3", 0.5114], ["Mn", "1b", "1/3", "2/3", 0.8352], ["Ga", "1a", 0, 0, 0.6781], ["Ga", "1b", "1/3", "2/3", 0.1668], ["C", "1c", "2/3", "1/3", 0.4229], ["C", "1c", "2/3", "1/3", 0.9091]], "relaxed_in": "r²SCAN", "starting_structure": "a calculated one from the Open Quantum Materials Database"}, "values": {"is_altermagnet": false, "largest_spin_moment_within_a_sphere_μB": 2.36}, "ground_state": {"method": "r²SCAN", "program": "dft", "energy_above_hull_meV_per_atom": 101, "magnetic_order": "antiferromagnetic", "kind_of_order_is_decided_in_this_method": false}, "notes_on_the_results": {"notes": ["In the calculated order, spins are parallel out to 12.15 Å, and opposed in all of the Mn–Mn pairs at 13.04 Å and in none at 13.24 Å. The real crystal's pattern can be another.", "It isn't an altermagnet, since a translation takes one spin's atoms to the other's, which makes the two spins' bands the same at every k-point. None of the orders that were searched is one.", "The remaining notes are on the crystal's structure and ground state.", "The magnetic order is undecided, since the lowest states are too close to rank with confidence."]}}